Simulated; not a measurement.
{"material": "TaC on InAlP₂(001)", "family": "semiconductors under one contact", "design": {"semiconductor": "InAlP2", "face": "(001)", "contact": "TaC"}, "name": "TaC on InAlP₂(001)", "semiconductor": "InAlP2", "semiconductor_face": "(001)", "contact": "TaC", "contact_structure": "rock salt", "contact_space_group": "Fm-3m", "spin": "none, so any magnetic order is left out", "terminating_element": null, "segregated_element": null, "method": "Periodic cells of alternating semiconductor and contact, each with two interfaces and its own orientation of the contact, which takes the strain. The learned potential PET-MAD chose each cell's endings and arrangement. Our DFT code then relaxed all but the semiconductor's middle in r²SCAN (PAW, 480 eV). A barrier joins r²SCAN's Fermi level to the bulk's HSE06 band edges through the electrostatic potential in that middle, with spin–orbit coupling in the valence edge. It and the interface energy are means of the cell's two interfaces. The interface energy is against the bulk semiconductor and the strained contact, whose strain energy is the learned potential's, at the chemical potentials given, which are in the middle of any range that is left free, and against the pure element for any added atoms. That with no reservoir has each cell at the potentials that favour it least, of those that the two crystals allow with the difference between the two mixed elements held as given. A relaxation has settled once its forces are under 0.12 eV/Å and the next step promises under 0.03 eV, or once they are under 0.35 eV/Å and two steps have gained under 0.03 eV.", "check_against_measurements": {"summary": "The calculated electron barriers were compared with 84 published values, for cleanly laid metals and a few silicides on 16 semiconductors, and their difference between two semiconductors under one contact was 0.42 eV off (root mean square), or 0.38 eV without two partly finished cases. Diamond, SiC, GaN and ZnO were then set aside, as their barriers had been 0.6 to 1.2 eV off in separate checks of changing the contact, and on the other eleven it was 0.30 eV off, against 0.58 eV for predicting none, with barriers that were 0.16 eV too low on average, and nearly 0.4 eV on ZnS, ZnTe and CdTe. The difference between two contacts on one III–V crystal was worse than predicting none, and so was that between two nitrides or other such compounds on Si or Ge. On Ge, counting a later comparison, six of the seven contacts that were calculated under 0.35 eV measure 0.49 to 0.60. The ordered alloys, InAs, GaSb, AlSb, AlP, BP, BAs, BeTe, CdSe, the polar faces of CdS, compound contacts on any of these but Si and Ge, hole barriers, interface energies and the effect of changing the face are unchecked.", "properties": {"electron barrier": {"bar": "missed, with an error in a change of 0.42 eV, against a bar of 0.40 and 1.50 for predicting no change, once two partly finished cases are counted", "least_change_taken_as_resolved": "0.45 eV"}}, "failed": {"a barrier's change between two contacts on one III–V crystal": "an error in a change of 0.22 eV, against a bar of 0.40 and 0.17 for predicting no change", "a barrier's change between two nitrides or other such compounds on Si or Ge": "an error in a change of 0.36 eV, against a bar of 0.40 and 0.26 for predicting no change"}}, "notes": ["every interface is clean and at 0 K; the search lets the outer 3 to 4 Å of each crystal mix, which for a reactive metal can take up most or all of the contact, as that may be only 11 Å thick", "the search is short and can miss the lowest arrangement, and the barriers have no image lowering or band bending", "the k-mesh is shifted to leave out the zone's centre, so states at a band's very edge aren't sampled; a negative barrier means that the Fermi level lies in the band, and its size is rough", "VASP supplied the band edges' small steps from the k-mesh to the true extrema, and the spin–orbit shift", "the two mixed elements' chemical potentials differ as the energies of formation of InP and AlP do, or as nearly as the contact allows", "InAlP₂ is an ordered crystal, which stands for the alloy with equal parts"], "caution": "Some of these results are doubtful; see the notes after them.", "electron_barrier_eV": 0.92, "hole_barrier_eV": 1.31, "hse06_band_gap_eV": 2.23, "interface_energy_J_per_m2": 1.01, "interface_energy_with_no_reservoir_J_per_m2": 1.87, "values_are": "means over the cells", "cells_without_a_result": 0, "barrier_standard_error_eV": 0.12, "barrier_standard_error_is": "from the difference between a cell's two interfaces", "chemical_potentials_against_the_elements_eV": {"In": -0.36, "Al": -1.1, "P": -0.36, "Ta": -0.74, "C": -0.74}, "cells": [{"contact_face": "(111)", "contact_strains_percent": [3.8, -0.1], "area_angstrom2": 80.5, "formula": "C45Al20In20P47Ta54", "electron_barrier_eV": 0.82, "hole_barrier_eV": 1.41, "interface_energy_J_per_m2": 0.77, "rough_electron_barriers_at_the_semiconductors_upper_and_lower_faces_from_the_field_in_its_middle_eV": [0.89, 0.76], "k_mesh": [6, 2, 1], "largest_force_eV_per_angstrom": 0.086, "relaxation_settled": true, "thickest_mixed_layer_angstrom": 0.0, "contact_atoms": 99, "contact_atoms_over_3.6_angstrom_from_the_semiconductors": 63, "structure_from_the_learned_potential": {"lattice_angstrom": [[4.012, 4.012, 0.0], [-12.035, 8.024, 0.0], [-0.67, -2.117, 39.196]], "species": ["Ta", "Ta", "Ta", "Ta", "Ta", "Ta", "Ta", "Ta", "Ta", "C", "C", "C", "C", "C", "C", "C", "C", "C", "Ta", "Ta", "Ta", "Ta", "Ta", "Ta", "Ta", "Ta", "Ta", "P", "P", "P", "P", "P", "P", "In", "In", "In", "In", "In", "P", "P", "P", "P", "P", "Al", "Al", "Al", "Al", "Al", "P", "P", "P", "P", "P", "In", "In", "In", "In", "In", "P", "P", "P", "P", "P", "Al", "Al", "Al", "Al", "Al", "P", "P", "P", "P", "P", "In", "In", "In", "In", "In", "P", "P", "P", "P", "P", "Al", "Al", "Al", "Al", "Al", "P", "P", "P", "P", "P", "In", "In", "In", "In", "In", "P", "P", "P", "P", "P", "Al", "Al", "Al", "Al", "Al", "P", "P", "P", "P", "P", "P", "Ta", "Ta", "Ta", "Ta", "Ta", "Ta", "Ta", "Ta", "Ta", "C", "C", "C", "C", "C", "C", "C", "C", "C", "Ta", "Ta", "Ta", "Ta", "Ta", "Ta", "Ta", "Ta", "Ta", "C", "C", "C", "C", "C", "C", "C", "C", "C", "Ta", "Ta", "Ta", "Ta", "Ta", "Ta", "Ta", "Ta", "Ta", "C", "C", "C", "C", "C", "C", "C", "C", "C", "Ta", "Ta", "Ta", "Ta", "Ta", "Ta", "Ta", "Ta", "Ta", "C", "C", "C", "C", "C", "C", "C", "C", "C"], "cartesian_positions_angstrom": [[2.636, 2.851, -15.832], [0.368, 5.102, -15.805], [-10.301, 7.716, -15.808], [-4.965, 6.379, -15.796], [-2.748, 4.2, -15.789], [-8.127, 5.479, -15.783], [-7.234, 8.65, -15.776], [-1.859, 7.287, -15.743], [-0.519, 1.945, -15.712], [-5.455, 8.176, -14.57], [1.301, 1.485, -14.533], [-6.324, 5.068, -14.518], [2.175, 4.636, -14.517], [-0.984, 3.746, -14.498], [-8.527, 7.276, -14.493], [-7.606, 10.425, -14.484], [-3.196, 5.999, -14.466], [-4.07, 2.859, -14.464], [0.902, 3.356, -13.44], [-6.706, 6.87, -13.433], [-9.048, 9.104, -13.382], [-4.491, 4.618, -13.346], [-3.68, 7.801, -13.339], [-5.804, 9.974, -13.342], [-1.384, 5.449, -13.331], [-0.018, 0.09, -13.334], [-2.353, 2.402, -13.311], [2.633, 2.931, -11.685], [0.358, 4.841, -11.603], [-2.768, 4.29, -11.544], [-10.255, 7.873, -11.519], [-5.555, 7.96, -11.493], [-2.067, 8.035, -11.443], [-2.022, 2.135, -10.116], [-5.989, 9.917, -9.89], [-5.971, 5.997, -9.837], [-1.946, 6.076, -9.806], [-10.042, 9.725, -9.639], [-0.12, 2.011, -8.356], [-8.011, 6.05, -8.318], [0.088, 6.081, -8.294], [-3.992, 6.04, -8.26], [-7.948, 9.961, -8.259], [0.002, 4.05, -7.038], [3.979, 4.01, -7.018], [-3.999, 8.047, -6.994], [-3.999, 4.035, -6.964], [-7.999, 7.999, -6.94], [-10.05, 8.029, -5.722], [-2.004, 8.03, -5.695], [-5.992, 8.021, -5.684], [1.993, 3.995, -5.72], [-1.978, 4.016, -5.704], [-6.018, 10.03, -4.14], [-2.006, 6.018, -4.14], [-6.018, 6.018, -4.14], [2.006, 2.006, -4.14], [-2.006, 2.006, -4.14], [-8.024, 6.018, -2.588], [0.0, 6.018, -2.588], [-4.012, 6.018, -2.588], [-8.024, 10.03, -2.588], [0.0, 2.006, -2.588], [-8.024, 8.024, -1.294], [-4.012, 4.012, -1.294], [-4.012, 8.024, -1.294], [0.0, 0.0, -1.294], [0.0, 4.012, -1.294], [-10.03, 8.024, 0.0], [-2.006, 8.024, 0.0], [-6.018, 8.024, 0.0], [2.006, 4.012, 0.0], [-2.006, 4.012, 0.0], [-6.018, 10.03, 1.552], [-2.006, 6.018, 1.552], [-6.018, 6.018, 1.552], [2.006, 2.006, 1.552], [-2.006, 2.006, 1.552], [-8.024, 6.018, 3.104], [0.0, 6.018, 3.104], [-4.012, 6.018, 3.104], [-8.024, 10.03, 3.104], [0.0, 2.006, 3.104], [-8.024, 8.024, 4.398], [-4.012, 4.012, 4.398], [-4.012, 8.024, 4.398], [0.0, 0.0, 4.398], [0.0, 4.012, 4.398], [-10.027, 7.988, 5.703], [-2.007, 8.074, 5.723], [-6.003, 8.024, 5.74], [1.99, 4.028, 5.674], [-2.003, 3.952, 5.669], [-1.96, 5.984, 7.127], [1.933, 2.014, 7.177], [-2.035, 1.98, 7.268], [-5.985, 10.026, 7.31], [-6.01, 6.058, 7.341], [-8.107, 10.054, 8.702], [-3.872, 5.925, 8.752], [-0.03, 1.957, 8.793], [-0.058, 5.94, 8.802], [-8.013, 6.082, 8.978], [-3.628, 7.936, 10.01], [-3.888, 3.917, 10.088], [-0.021, 3.937, 10.115], [-8.099, 11.973, 10.117], [-8.26, 8.203, 10.202], [1.957, 3.999, 11.43], [-1.993, 3.494, 11.469], [-5.785, 4.154, 11.511], [-10.25, 8.658, 11.506], [-6.891, 9.462, 11.639], [-5.011, 7.32, 11.696], [-7.448, 11.301, 13.313], [-3.93, 3.726, 13.348], [-1.767, 1.591, 13.345], [1.407, 2.39, 13.343], [-8.43, 8.273, 13.367], [-6.089, 5.944, 13.373], [-3.081, 6.966, 13.373], [-0.833, 4.611, 13.424], [-5.37, 9.024, 13.488], [0.031, 1.086, 14.454], [-1.25, 6.426, 14.481], [-8.872, 10.005, 14.481], [-4.384, 5.518, 14.503], [-9.774, 6.898, 14.52], [0.965, 4.228, 14.514], [-3.483, 8.634, 14.55], [-6.642, 7.749, 14.556], [-2.135, 3.361, 14.571], [-7.96, 6.432, 15.738], [2.757, 3.772, 15.741], [-2.616, 5.136, 15.77], [0.551, 6.032, 15.776], [-0.342, 2.865, 15.792], [-10.219, 8.668, 15.797], [-5.697, 4.179, 15.816], [-7.111, 9.568, 15.824], [-4.838, 7.296, 15.854], [1.432, 2.453, 17.067], [-7.501, 11.366, 17.077], [-0.794, 4.678, 17.065], [-1.687, 1.55, 17.065], [-3.029, 6.898, 17.091], [-3.907, 3.786, 17.082], [-5.285, 9.12, 17.079], [-6.173, 5.987, 17.078], [-8.406, 8.228, 17.072], [-2.122, 3.345, 18.36], [0.996, 4.238, 18.353], [-4.362, 5.568, 18.362], [-1.234, 6.461, 18.358], [-6.6, 7.793, 18.357], [-3.48, 8.691, 18.356], [-8.823, 10.04, 18.35], [-9.708, 6.906, 18.351], [0.101, 1.122, 18.352], [-0.328, 2.916, 19.605], [2.79, 3.812, 19.602], [-2.561, 5.136, 19.603], [0.564, 6.028, 19.602], [-4.802, 7.363, 19.606], [-5.689, 4.244, 19.605], [-7.03, 9.598, 19.599], [-7.922, 6.471, 19.605], [-10.142, 8.714, 19.602], [-3.885, 3.808, 20.852], [-0.766, 4.71, 20.853], [-6.124, 6.035, 20.846], [-2.998, 6.929, 20.849], [-8.349, 8.272, 20.844], [-5.231, 9.159, 20.847], [1.467, 2.489, 20.85], [-7.457, 11.4, 20.854], [-1.65, 1.585, 20.858], [-2.095, 3.387, 22.132], [1.037, 4.287, 22.143], [-4.318, 5.598, 22.132], [-1.209, 6.492, 22.132], [-6.562, 7.824, 22.12], [-3.443, 8.722, 22.134], [-8.766, 10.084, 22.132], [-9.676, 6.947, 22.118], [0.142, 1.164, 22.138]]}, "structure_relaxed_in_r2scan": {"lattice_angstrom": [[4.012, 4.012, 0.0], [-12.035, 8.024, 0.0], [-0.609, -2.034, 39.247]], "species": ["Ta", "Ta", "Ta", "Ta", "Ta", "Ta", "Ta", "Ta", "Ta", "C", "C", "C", "C", "C", "C", "C", "C", "C", "Ta", "Ta", "Ta", "Ta", "Ta", "Ta", "Ta", "Ta", "Ta", "P", "P", "P", "P", "P", "P", "In", "In", "In", "In", "In", "P", "P", "P", "P", "P", "Al", "Al", "Al", "Al", "Al", "P", "P", "P", "P", "P", "In", "In", "In", "In", "In", "P", "P", "P", "P", "P", "Al", "Al", "Al", "Al", "Al", "P", "P", "P", "P", "P", "In", "In", "In", "In", "In", "P", "P", "P", "P", "P", "Al", "Al", "Al", "Al", "Al", "P", "P", "P", "P", "P", "In", "In", "In", "In", "In", "P", "P", "P", "P", "P", "Al", "Al", "Al", "Al", "Al", "P", "P", "P", "P", "P", "P", "Ta", "Ta", "Ta", "Ta", "Ta", "Ta", "Ta", "Ta", "Ta", "C", "C", "C", "C", "C", "C", "C", "C", "C", "Ta", "Ta", "Ta", "Ta", "Ta", "Ta", "Ta", "Ta", "Ta", "C", "C", "C", "C", "C", "C", "C", "C", "C", "Ta", "Ta", "Ta", "Ta", "Ta", "Ta", "Ta", "Ta", "Ta", "C", "C", "C", "C", "C", "C", "C", "C", "C", "Ta", "Ta", "Ta", "Ta", "Ta", "Ta", "Ta", "Ta", "Ta", "C", "C", "C", "C", "C", "C", "C", "C", "C"], "cartesian_positions_angstrom": [[2.646, 2.722, -15.818], [0.418, 4.965, -15.807], [-10.291, 7.571, -15.787], [-4.973, 6.22, -15.781], [-2.744, 4.022, -15.777], [-8.099, 5.342, -15.802], [-7.229, 8.466, -15.682], [-1.846, 7.112, -15.684], [-0.499, 1.792, -15.67], [-5.447, 8.009, -14.511], [1.32, 1.345, -14.514], [-6.328, 4.906, -14.51], [2.191, 4.499, -14.503], [-0.954, 3.605, -14.502], [-8.511, 7.099, -14.49], [-7.597, 10.272, -14.481], [-3.219, 5.826, -14.478], [-4.046, 2.691, -14.49], [0.926, 3.211, -13.397], [-6.778, 6.627, -13.296], [-9.032, 8.946, -13.368], [-4.487, 4.446, -13.344], [-3.681, 7.609, -13.294], [-5.794, 9.855, -13.3], [-1.368, 5.288, -13.355], [-0.004, -0.05, -13.309], [-2.36, 2.255, -13.266], [2.652, 2.776, -11.686], [0.351, 4.777, -11.602], [-2.785, 4.248, -11.528], [-10.278, 7.804, -11.492], [-5.525, 7.884, -11.518], [-2.127, 8.217, -11.426], [-1.932, 2.112, -10.182], [-5.987, 9.846, -9.893], [-6.016, 6.068, -9.736], [-1.951, 6.116, -9.887], [-10.023, 9.646, -9.597], [-0.111, 1.995, -8.348], [-8.055, 6.043, -8.256], [0.099, 6.074, -8.366], [-3.963, 6.047, -8.269], [-7.94, 9.943, -8.228], [-0.011, 4.061, -7.064], [3.962, 4.0, -7.01], [-3.992, 8.027, -6.971], [-3.992, 4.012, -7.002], [-8.02, 7.998, -6.906], [-10.071, 8.03, -5.697], [-1.985, 8.03, -5.691], [-5.996, 8.016, -5.668], [1.971, 4.0, -5.716], [-1.986, 4.018, -5.708], [-6.018, 10.03, -4.14], [-2.006, 6.018, -4.14], [-6.018, 6.018, -4.14], [2.006, 2.006, -4.14], [-2.006, 2.006, -4.14], [-8.024, 6.018, -2.588], [0.0, 6.018, -2.588], [-4.012, 6.018, -2.588], [-8.024, 10.03, -2.588], [0.0, 2.006, -2.588], [-8.024, 8.024, -1.294], [-4.012, 4.012, -1.294], [-4.012, 8.024, -1.294], [0.0, 0.0, -1.294], [0.0, 4.012, -1.294], [-10.03, 8.024, 0.0], [-2.006, 8.024, 0.0], [-6.018, 8.024, 0.0], [2.006, 4.012, 0.0], [-2.006, 4.012, 0.0], [-6.018, 10.03, 1.552], [-2.006, 6.018, 1.552], [-6.018, 6.018, 1.552], [2.006, 2.006, 1.552], [-2.006, 2.006, 1.552], [-8.024, 6.018, 3.104], [0.0, 6.018, 3.104], [-4.012, 6.018, 3.104], [-8.024, 10.03, 3.104], [0.0, 2.006, 3.104], [-8.024, 8.024, 4.398], [-4.012, 4.012, 4.398], [-4.012, 8.024, 4.398], [0.0, 0.0, 4.398], [0.0, 4.012, 4.398], [-10.03, 8.001, 5.709], [-2.005, 8.083, 5.698], [-6.007, 8.047, 5.73], [1.993, 4.01, 5.676], [-2.001, 3.96, 5.659], [-1.957, 6.001, 7.112], [1.971, 2.01, 7.228], [-2.019, 1.977, 7.254], [-6.012, 10.04, 7.333], [-5.991, 6.066, 7.318], [-8.099, 10.047, 8.804], [-3.857, 5.942, 8.742], [-0.033, 1.96, 8.798], [-0.049, 6.003, 8.77], [-7.991, 6.092, 8.936], [-3.564, 7.976, 9.95], [-3.835, 3.946, 10.111], [-0.086, 3.99, 10.029], [-8.128, 12.017, 10.204], [-8.181, 8.126, 10.285], [1.787, 4.056, 11.424], [-1.922, 3.467, 11.482], [-5.746, 4.184, 11.491], [-10.206, 8.674, 11.511], [-6.807, 9.522, 11.644], [-4.842, 7.325, 11.701], [-7.295, 11.304, 13.357], [-3.825, 3.733, 13.304], [-1.584, 1.598, 13.287], [1.577, 2.388, 13.35], [-8.278, 8.269, 13.31], [-5.98, 5.948, 13.332], [-2.929, 6.943, 13.368], [-0.617, 4.67, 13.307], [-5.208, 9.036, 13.441], [0.194, 1.128, 14.472], [-1.08, 6.422, 14.48], [-8.709, 9.977, 14.503], [-4.254, 5.517, 14.494], [-9.629, 6.89, 14.531], [1.114, 4.238, 14.51], [-3.349, 8.616, 14.536], [-6.501, 7.76, 14.537], [-1.988, 3.356, 14.515], [-7.808, 6.424, 15.703], [2.917, 3.778, 15.686], [-2.449, 5.136, 15.695], [0.679, 6.022, 15.783], [-0.202, 2.884, 15.792], [-10.045, 8.682, 15.8], [-5.565, 4.19, 15.782], [-6.972, 9.536, 15.824], [-4.721, 7.294, 15.832], [1.56, 2.436, 17.072], [-7.368, 11.344, 17.077], [-0.666, 4.665, 17.061], [-1.552, 1.548, 17.06], [-2.901, 6.876, 17.081], [-3.786, 3.766, 17.075], [-5.15, 9.096, 17.082], [-6.035, 5.973, 17.08], [-8.265, 8.209, 17.084], [-2.004, 3.34, 18.391], [1.157, 4.225, 18.363], [-4.212, 5.526, 18.393], [-1.139, 6.418, 18.385], [-6.501, 7.741, 18.414], [-3.347, 8.694, 18.373], [-8.72, 10.047, 18.385], [-9.549, 6.884, 18.369], [0.191, 1.056, 18.394], [-0.219, 2.887, 19.627], [2.906, 3.78, 19.632], [-2.454, 5.1, 19.626], [0.683, 5.999, 19.624], [-4.684, 7.321, 19.631], [-5.584, 4.202, 19.635], [-6.92, 9.565, 19.627], [-7.814, 6.431, 19.622], [-10.03, 8.665, 19.629], [-3.756, 3.79, 20.872], [-0.691, 4.686, 20.859], [-6.066, 5.982, 20.876], [-2.902, 6.851, 20.874], [-8.238, 8.185, 20.877], [-5.099, 9.136, 20.86], [1.599, 2.476, 20.846], [-7.382, 11.335, 20.887], [-1.555, 1.501, 20.897], [-2.0, 3.327, 22.181], [1.131, 4.226, 22.183], [-4.239, 5.541, 22.188], [-1.116, 6.439, 22.18], [-6.473, 7.77, 22.186], [-3.354, 8.66, 22.193], [-8.682, 10.02, 22.18], [-9.579, 6.887, 22.181], [0.241, 1.11, 22.183]]}}, {"contact_face": "(100)", "contact_strains_percent": [0.5, 0.5], "area_angstrom2": 80.5, "formula": "C41Al20In20P46Ta49", "electron_barrier_eV": 1.02, "hole_barrier_eV": 1.21, "interface_energy_J_per_m2": 1.25, "rough_electron_barriers_at_the_semiconductors_upper_and_lower_faces_from_the_field_in_its_middle_eV": [0.8, 1.25], "k_mesh": [4, 4, 1], "largest_force_eV_per_angstrom": 0.091, "relaxation_settled": true, "thickest_mixed_layer_angstrom": 0.8, "contact_atoms": 90, "contact_atoms_over_3.6_angstrom_from_the_semiconductors": 58, "structure_from_the_learned_potential": {"lattice_angstrom": [[4.012, 8.024, 0.0], [-8.024, 4.012, 0.0], [-4.595, 0.257, 37.725]], "species": ["C", "C", "C", "C", "C", "C", "C", "C", "Ta", "Ta", "Ta", "Ta", "Ta", "Ta", "Ta", "Ta", "Ta", "Ta", "Ta", "Ta", "Ta", "Ta", "Ta", "Ta", "C", "C", "C", "P", "P", "P", "P", "P", "P", "In", "In", "In", "In", "In", "P", "P", "P", "P", "P", "Al", "Al", "Al", "Al", "Al", "P", "P", "P", "P", "P", "In", "In", "In", "In", "In", "P", "P", "P", "P", "P", "Al", "Al", "Al", "Al", "Al", "P", "P", "P", "P", "P", "In", "In", "In", "In", "In", "P", "P", "P", "P", "P", "Al", "Al", "Al", "Al", "Al", "P", "P", "P", "P", "P", "In", "In", "In", "In", "In", "P", "P", "P", "P", "P", "Al", "Al", "Al", "Al", "Al", "P", "P", "P", "Ta", "P", "P", "C", "C", "C", "C", "Ta", "C", "Ta", "C", "Ta", "Ta", "Ta", "Ta", "Ta", "Ta", "Ta", "Ta", "Ta", "Ta", "Ta", "Ta", "Ta", "Ta", "C", "C", "C", "C", "C", "C", "C", "C", "Ta", "Ta", "Ta", "Ta", "Ta", "Ta", "Ta", "Ta", "C", "C", "C", "C", "C", "C", "C", "C", "Ta", "Ta", "Ta", "Ta", "Ta", "Ta", "Ta", "Ta", "C", "C", "C", "C", "C", "C", "C", "C"], "cartesian_positions_angstrom": [[-4.99, 7.286, -15.433], [-0.953, 5.271, -15.396], [-3.974, 4.26, -15.367], [-6.983, 3.271, -15.443], [2.027, 6.267, -15.407], [-1.972, 8.288, -15.434], [0.052, 2.251, -15.415], [-2.981, 1.252, -15.391], [-3.974, 9.255, -15.511], [-2.982, 6.248, -15.5], [-1.994, 3.275, -15.484], [-0.993, 0.283, -15.494], [-5.926, 5.275, -15.473], [1.034, 4.246, -15.386], [0.008, 7.287, -15.413], [-4.945, 2.276, -15.502], [-7.089, 3.253, -13.382], [2.164, 6.29, -13.316], [-0.963, 5.16, -13.304], [-4.946, 7.38, -13.306], [-3.904, 4.231, -13.235], [-0.038, 2.206, -13.336], [-2.086, 8.337, -13.35], [-2.868, 1.287, -13.29], [-0.967, 0.247, -13.208], [-3.965, 9.323, -13.245], [1.012, 4.256, -13.062], [-5.054, 2.26, -12.172], [0.017, 7.273, -12.534], [-5.993, 5.273, -12.351], [-2.934, 6.289, -12.148], [-1.921, 3.242, -11.846], [1.707, 4.314, -11.381], [-1.933, 10.682, -9.717], [-2.014, 1.527, -9.821], [2.025, 6.618, -9.946], [-6.032, 5.567, -9.712], [-2.012, 5.668, -9.808], [-0.023, 2.021, -8.273], [-3.976, 2.018, -8.243], [-4.019, 10.034, -8.376], [-4.006, 6.006, -8.242], [0.042, 6.05, -8.356], [-4.003, 8.065, -7.032], [0.04, 4.046, -7.027], [-8.035, 3.998, -6.994], [-0.048, 8.026, -6.989], [-3.972, 4.006, -6.933], [-6.018, 4.006, -5.689], [2.027, 4.017, -5.712], [1.984, 8.012, -5.701], [-1.95, 4.022, -5.685], [-2.032, 8.026, -5.689], [-2.006, 10.03, -4.14], [-6.018, 6.018, -4.14], [2.006, 6.018, -4.14], [-2.006, 2.006, -4.14], [-2.006, 6.018, -4.14], [0.0, 10.03, -2.588], [-4.012, 6.018, -2.588], [-4.012, 10.03, -2.588], [0.0, 2.006, -2.588], [0.0, 6.018, -2.588], [-4.012, 4.012, -1.294], [-4.012, 8.024, -1.294], [0.0, 0.0, -1.294], [0.0, 4.012, -1.294], [0.0, 8.024, -1.294], [-6.018, 4.012, 0.0], [2.006, 4.012, 0.0], [2.006, 8.024, 0.0], [-2.006, 4.012, 0.0], [-2.006, 8.024, 0.0], [-2.006, 10.03, 1.552], [-6.018, 6.018, 1.552], [2.006, 6.018, 1.552], [-2.006, 2.006, 1.552], [-2.006, 6.018, 1.552], [0.0, 10.03, 3.104], [-4.012, 6.018, 3.104], [-4.012, 10.03, 3.104], [0.0, 2.006, 3.104], [0.0, 6.018, 3.104], [-4.012, 4.012, 4.398], [-4.012, 8.024, 4.398], [0.0, 0.0, 4.398], [0.0, 4.012, 4.398], [0.0, 8.024, 4.398], [-6.015, 3.984, 5.72], [1.999, 3.967, 5.665], [2.009, 8.02, 5.697], [-1.998, 4.042, 5.677], [-2.014, 8.036, 5.742], [1.866, 5.97, 7.182], [-1.876, 2.039, 7.202], [-5.905, 6.002, 7.249], [-2.067, 6.01, 7.28], [-2.028, 10.039, 7.347], [-3.836, 2.143, 8.727], [-4.213, 9.877, 8.717], [-0.103, 5.977, 8.838], [0.169, 2.019, 8.869], [-4.032, 5.977, 9.044], [0.063, 8.116, 9.915], [3.841, 7.917, 9.926], [-0.001, 3.996, 10.224], [-4.0, 8.046, 10.338], [-3.718, 3.913, 10.397], [-6.18, 3.244, 10.953], [-1.88, 8.943, 10.98], [1.946, 8.012, 11.245], [-5.606, 5.748, 11.294], [-1.65, 3.573, 11.955], [1.494, 4.429, 12.069], [-5.552, 5.542, 13.349], [-2.52, 6.559, 13.369], [-3.576, 9.577, 13.403], [-4.52, 2.516, 13.402], [-2.582, 1.456, 13.369], [0.379, 7.512, 13.416], [2.486, 6.599, 13.382], [-0.505, 0.5, 13.437], [-4.414, 7.553, 13.402], [-3.594, 4.548, 13.412], [-6.577, 3.503, 13.468], [0.422, 2.417, 13.458], [-0.611, 5.605, 13.471], [-1.526, 8.576, 13.496], [-5.562, 5.567, 15.55], [-3.598, 9.552, 15.668], [-2.56, 6.515, 15.653], [-4.511, 2.522, 15.66], [1.455, 4.524, 15.678], [-1.549, 3.502, 15.682], [0.47, 7.533, 15.671], [-0.564, 0.502, 15.682], [-2.543, 1.495, 15.562], [2.437, 6.538, 15.563], [-4.555, 7.542, 15.567], [-3.563, 4.531, 15.57], [-0.552, 5.52, 15.561], [0.456, 2.514, 15.581], [-6.544, 3.52, 15.644], [-1.565, 8.553, 15.644], [-3.566, 4.523, 17.797], [-2.56, 1.51, 17.808], [0.467, 2.505, 17.791], [-6.556, 3.515, 17.83], [-1.558, 8.548, 17.82], [-0.562, 5.54, 17.77], [2.464, 6.538, 17.806], [-4.555, 7.531, 17.799], [0.45, 7.536, 17.872], [1.456, 4.525, 17.841], [-3.564, 9.542, 17.889], [-2.564, 6.533, 17.872], [-1.552, 3.519, 17.847], [-0.544, 0.512, 17.899], [-5.558, 5.528, 17.851], [-4.556, 2.522, 17.883], [-4.561, 2.517, 20.12], [0.434, 7.53, 20.106], [-0.539, 0.514, 20.136], [-3.543, 9.524, 20.124], [-2.55, 6.535, 20.109], [-1.555, 3.54, 20.088], [1.457, 4.52, 20.105], [-5.543, 5.534, 20.139], [-0.549, 5.527, 20.01], [0.458, 2.518, 20.054], [-4.561, 7.532, 20.085], [-3.557, 4.527, 20.079], [-2.55, 1.517, 20.073], [2.46, 6.529, 20.064], [-6.56, 3.526, 20.071], [-1.551, 8.536, 20.043]]}, "structure_relaxed_in_r2scan": {"lattice_angstrom": [[4.012, 8.024, 0.0], [-8.024, 4.012, 0.0], [-4.617, 0.167, 37.725]], "species": ["C", "C", "C", "C", "C", "C", "C", "C", "Ta", "Ta", "Ta", "Ta", "Ta", "Ta", "Ta", "Ta", "Ta", "Ta", "Ta", "Ta", "Ta", "Ta", "Ta", "Ta", "C", "C", "C", "P", "P", "P", "P", "P", "P", "In", "In", "In", "In", "In", "P", "P", "P", "P", "P", "Al", "Al", "Al", "Al", "Al", "P", "P", "P", "P", "P", "In", "In", "In", "In", "In", "P", "P", "P", "P", "P", "Al", "Al", "Al", "Al", "Al", "P", "P", "P", "P", "P", "In", "In", "In", "In", "In", "P", "P", "P", "P", "P", "Al", "Al", "Al", "Al", "Al", "P", "P", "P", "P", "P", "In", "In", "In", "In", "In", "P", "P", "P", "P", "P", "Al", "Al", "Al", "Al", "Al", "P", "P", "P", "Ta", "P", "P", "C", "C", "C", "C", "Ta", "C", "Ta", "C", "Ta", "Ta", "Ta", "Ta", "Ta", "Ta", "Ta", "Ta", "Ta", "Ta", "Ta", "Ta", "Ta", "Ta", "C", "C", "C", "C", "C", "C", "C", "C", "Ta", "Ta", "Ta", "Ta", "Ta", "Ta", "Ta", "Ta", "C", "C", "C", "C", "C", "C", "C", "C", "Ta", "Ta", "Ta", "Ta", "Ta", "Ta", "Ta", "Ta", "C", "C", "C", "C", "C", "C", "C", "C"], "cartesian_positions_angstrom": [[-4.933, 7.377, -15.436], [-0.892, 5.364, -15.39], [-3.92, 4.354, -15.371], [-6.941, 3.35, -15.426], [2.098, 6.362, -15.419], [-1.918, 8.371, -15.417], [0.096, 2.352, -15.412], [-2.92, 1.345, -15.392], [-3.896, 9.323, -15.465], [-2.916, 6.324, -15.449], [-1.946, 3.376, -15.444], [-0.91, 0.396, -15.452], [-5.872, 5.366, -15.439], [1.073, 4.318, -15.388], [0.043, 7.385, -15.387], [-4.891, 2.389, -15.44], [-7.021, 3.339, -13.344], [2.22, 6.378, -13.31], [-0.912, 5.261, -13.294], [-4.888, 7.443, -13.279], [-3.878, 4.357, -13.217], [0.042, 2.295, -13.33], [-2.022, 8.44, -13.312], [-2.824, 1.362, -13.27], [-0.909, 0.325, -13.176], [-3.924, 9.405, -13.198], [1.085, 4.349, -13.066], [-4.995, 2.37, -12.131], [0.076, 7.354, -12.511], [-5.958, 5.372, -12.251], [-2.868, 6.394, -12.097], [-1.881, 3.317, -11.912], [1.733, 4.41, -11.366], [-1.916, 10.66, -9.664], [-2.021, 1.565, -9.855], [2.038, 6.705, -9.976], [-6.049, 5.501, -9.674], [-2.036, 5.86, -9.751], [-0.044, 2.026, -8.279], [-3.956, 2.006, -8.222], [-4.034, 10.017, -8.382], [-4.03, 6.003, -8.217], [0.062, 6.058, -8.368], [-4.024, 8.063, -7.016], [0.032, 4.046, -7.036], [-8.042, 3.991, -7.011], [-0.044, 8.015, -6.98], [-3.975, 3.998, -6.922], [-6.03, 4.006, -5.689], [2.009, 4.02, -5.702], [1.988, 8.01, -5.694], [-1.952, 4.02, -5.681], [-2.035, 8.029, -5.687], [-2.006, 10.03, -4.14], [-6.018, 6.018, -4.14], [2.006, 6.018, -4.14], [-2.006, 2.006, -4.14], [-2.006, 6.018, -4.14], [0.0, 10.03, -2.588], [-4.012, 6.018, -2.588], [-4.012, 10.03, -2.588], [0.0, 2.006, -2.588], [0.0, 6.018, -2.588], [-4.012, 4.012, -1.294], [-4.012, 8.024, -1.294], [0.0, 0.0, -1.294], [0.0, 4.012, -1.294], [0.0, 8.024, -1.294], [-6.018, 4.012, 0.0], [2.006, 4.012, 0.0], [2.006, 8.024, 0.0], [-2.006, 4.012, 0.0], [-2.006, 8.024, 0.0], [-2.006, 10.03, 1.552], [-6.018, 6.018, 1.552], [2.006, 6.018, 1.552], [-2.006, 2.006, 1.552], [-2.006, 6.018, 1.552], [0.0, 10.03, 3.104], [-4.012, 6.018, 3.104], [-4.012, 10.03, 3.104], [0.0, 2.006, 3.104], [0.0, 6.018, 3.104], [-4.012, 4.012, 4.398], [-4.012, 8.024, 4.398], [0.0, 0.0, 4.398], [0.0, 4.012, 4.398], [0.0, 8.024, 4.398], [-6.014, 3.994, 5.722], [2.0, 3.973, 5.667], [2.009, 8.028, 5.7], [-1.999, 4.045, 5.676], [-2.012, 8.036, 5.742], [1.887, 5.975, 7.186], [-1.878, 2.049, 7.21], [-5.914, 6.009, 7.257], [-2.044, 6.011, 7.276], [-2.006, 10.044, 7.341], [-3.839, 2.145, 8.74], [-4.182, 9.898, 8.723], [-0.081, 5.974, 8.835], [0.146, 2.044, 8.855], [-4.023, 5.962, 9.029], [0.08, 8.105, 9.915], [3.848, 7.947, 9.927], [0.017, 4.011, 10.233], [-3.949, 8.034, 10.266], [-3.695, 3.919, 10.402], [-6.18, 3.28, 10.958], [-1.862, 8.907, 10.98], [1.96, 8.014, 11.249], [-5.585, 5.731, 11.32], [-1.653, 3.614, 11.926], [1.493, 4.403, 12.11], [-5.52, 5.513, 13.365], [-2.496, 6.576, 13.388], [-3.534, 9.564, 13.423], [-4.492, 2.513, 13.405], [-2.552, 1.461, 13.394], [0.419, 7.515, 13.444], [2.501, 6.582, 13.412], [-0.486, 0.49, 13.456], [-4.406, 7.59, 13.44], [-3.56, 4.531, 13.454], [-6.556, 3.464, 13.503], [0.462, 2.409, 13.459], [-0.559, 5.592, 13.464], [-1.495, 8.559, 13.499], [-5.529, 5.564, 15.575], [-3.593, 9.555, 15.66], [-2.531, 6.497, 15.635], [-4.454, 2.539, 15.647], [1.484, 4.515, 15.657], [-1.51, 3.503, 15.661], [0.534, 7.532, 15.646], [-0.54, 0.535, 15.659], [-2.518, 1.504, 15.605], [2.497, 6.537, 15.608], [-4.512, 7.542, 15.613], [-3.536, 4.532, 15.6], [-0.512, 5.54, 15.584], [0.496, 2.505, 15.607], [-6.53, 3.52, 15.66], [-1.518, 8.546, 15.662], [-3.53, 4.52, 17.797], [-2.538, 1.53, 17.83], [0.51, 2.518, 17.813], [-6.491, 3.514, 17.848], [-1.513, 8.553, 17.826], [-0.518, 5.53, 17.786], [2.493, 6.529, 17.825], [-4.523, 7.527, 17.805], [0.486, 7.533, 17.883], [1.49, 4.525, 17.844], [-3.516, 9.542, 17.897], [-2.516, 6.534, 17.875], [-1.505, 3.522, 17.853], [-0.506, 0.517, 17.9], [-5.527, 5.529, 17.871], [-4.529, 2.519, 17.888], [-4.515, 2.507, 20.135], [0.481, 7.532, 20.132], [-0.518, 0.519, 20.143], [-3.523, 9.519, 20.139], [-2.51, 6.536, 20.136], [-1.528, 3.537, 20.1], [1.492, 4.529, 20.131], [-5.506, 5.539, 20.166], [-0.516, 5.532, 20.032], [0.494, 2.512, 20.093], [-4.522, 7.534, 20.099], [-3.513, 4.527, 20.093], [-2.51, 1.513, 20.102], [2.503, 6.537, 20.109], [-6.53, 3.528, 20.103], [-1.524, 8.531, 20.058]]}}], "notes_on_the_results": {"notes": ["in cells 1 and 2 the two interfaces together are rich in the semiconductor's anions, as the search could choose among a face's endings and add atoms; a real contact with fewer to draw on could have another barrier", "the search could add or remove atoms at the chemical potentials given, as if from a reservoir, and the interface energy includes what that gained; had the two crystals been their only source, with pure elements left over or the alloy's proportions shifted, the same cells would give 1.87 J/m², or less if those elements reacted in turn", "along (001) this ordered alloy is a stack of pure planes, and the search tried only three of each face's four endings, so which parent compound's layer meets the contact, and a surplus of up to a plane, may come from that limit or from only a slight preference"]}, "run_times": ["structure search with the learned potential PET-MAD, 6 runs (103 to 236 atoms): 618 to 978 s each on 16 vCPUs (AMD EPYC).", "r²SCAN relaxation in our DFT code, 2 runs (176 to 186 atoms): 322 to 630 s each on 16 vCPUs (AMD EPYC).", "r²SCAN single point in our DFT code (186 atoms): 862 s on 16 vCPUs (AMD EPYC).", "r²SCAN single point in our DFT code (176 atoms): 609 s on 16 vCPUs (Intel Xeon)."]}